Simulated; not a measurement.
{"formula": "ZnSe", "space_group": "F-43m", "property": "a first look at the mean thermal expansion and, from orthorhombic up, each axis's", "method": {"name": "quasi-harmonic phonons in a learned potential, starting from the crystal as relaxed in r²SCAN", "program": "the learned potential PET-OMAD", "settings": {"potential": "PET-OMAD"}, "run_in": "PET-OMAD", "by_quantity": ["bulk modulus: PET-OMAD, Reuss's bound at 300 K, on a structure that the potential relaxed and DFT didn't", "Grüneisen parameter, linear thermal expansion: PET-OMAD, quasi-harmonic to first order, on a structure that the potential relaxed and DFT didn't, at 300 K", "heat capacity: PET-OMAD, quasi-harmonic to first order, at constant pressure, on a structure that the potential relaxed and DFT didn't, at 300 K", "mean linear thermal expansion: PET-OMAD, quasi-harmonic to first order, on a structure that the potential relaxed and DFT didn't"], "in_general": "The potential, not DFT, relaxes the crystal, whose phonons are calculated with it pulled and pushed. Grüneisen's relation gives the expansion, at the volume of 0 K. A potential's phonons can change erratically with strain. Which axis expands most is often wrong. The potential gives the forces and stresses. Our own scripts relax the crystal and take its compliance and force constants by finite differences, phonopy interpolates those, and the scripts sum over the modes.", "caveats": ["This first-order formula was chosen here over the full quasi-harmonic one because it matched measured expansions better, and this crystal may have been among those compared."]}, "structure": {"cell": {"a": 5.666}, "sites": [["Zn", "4a", 0, 0, 0], ["Se", "4c", 0.25, 0.25, 0.25]], "relaxed_in": "r²SCAN", "starting_structure": "a measured one from the Crystallography Open Database"}, "values": {"mean_linear_thermal_expansion_at_300_K_by_a_learned_potential_in_10⁻⁶/K": 7.0, "mean_linear_thermal_expansion_from_300_to_1000_K_by_a_learned_potential_in_10⁻⁶/K": 7.6, "mean_Grüneisen_parameter_at_300_K_by_a_learned_potential": 0.74, "thermal_pressure_coefficient_at_300_K_by_a_learned_potential_in_MPa/K": 1.3, "Reuss_bulk_modulus_at_300_K_by_a_learned_potential_in_GPa": "60.5 (and 62.4 at 0 K without vibrations)", "heat_capacity_at_constant_pressure_at_300_K_by_a_learned_potential_in_J/(K·mol_of_atoms)": 23.8, "thermal_expansion_along_a_at_300_K_by_a_learned_potential_in_10⁻⁶/K": 7.0, "thermal_expansion_along_b_at_300_K_by_a_learned_potential_in_10⁻⁶/K": 7.0, "thermal_expansion_along_c_at_300_K_by_a_learned_potential_in_10⁻⁶/K": 7.0}, "notes_on_the_results": {"notes": ["Thermal expansion, quasi-harmonic to first order, in the learned potential PET-OMAD, which learned PBEsol. The potential itself relaxed the crystal, to 22.37 Å³ per atom, and every value here is for that structure, which DFT didn't relax. The phonons are on a dense mesh, with the crystal pulled and pushed a little. It leaves out electrons, spins, defects, melting and other changes of phase, and any anharmonicity beyond the modes' shift with strain.", "At 300 K the mean linear coefficient is 7.0 × 10⁻⁶/K. The mean coefficient is 2.9 at 100 K, 6.2 at 200 K, 7.4 at 400 K, 7.5 at 500 K, 7.7 at 700 K, 7.7 at 1000 K and 7.8 at 1300 K, and averages 7.6 from 300 to 1000 K. The modes and the stiffness are kept as at 0 K, so a real crystal's coefficient usually rises further when hot.", "At 300 K the coefficient is the mean Grüneisen parameter, 0.74, times the heat capacity, 1.75 J/(K cm³), over three times the bulk modulus, 61.4 GPa by Reuss's bound, all at the volume that zero-point motion gives at 0 K. The first two multiply to the thermal pressure coefficient, by which the pressure rises at fixed volume: 1.30 MPa/K.", "The lowest third of the modes, at 68 cm⁻¹ on average and with 56% of their kinetic energy on Zn, have a Grüneisen parameter of −0.80, and add −2.6 × 10⁻⁶/K to the mean coefficient. For the middle third (175 cm⁻¹, 50% on Se) those are 1.33 and 4.2, and for the highest (217 cm⁻¹, 56% on Se) 1.81 and 5.5.", "Modes with a negative Grüneisen parameter, which stiffen as the crystal swells, take 2.8 × 10⁻⁶/K from the mean coefficient, which is 29% of what the rest adds. They lie at 66 cm⁻¹ on average, with 56% of their kinetic energy on Zn.", "Zero-point motion changes the static crystal's volume by +0.42%, and warming to 300 K by a further +0.36%. That takes the bulk modulus from the static crystal's 62.4 GPa to 60.5. The heat capacity at 300 K is 23.7 J/(K·mol of atoms) at constant volume, and 23.8 at constant pressure."]}, "run_times": {"this_calculation": ["The learned potential PET-OMAD, relaxation (2 atoms): 8 s on 4 vCPUs (AMD EPYC).", "The learned potential PET-OMAD, relaxation, and quasi-harmonic phonons in supercells (2-atom unit cell): 26 s on 4 vCPUs (AMD EPYC).", "Together these used 2.3 vCPU-minutes."]}}